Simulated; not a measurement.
{"formula": "Ra2CuTeO6", "space_group": "C2/m", "property": "electric field gradients and quadrupole couplings", "method": {"name": "r²SCAN+U (U = 3 eV on Cu)", "program": "dft", "known_error": "In our tests on 74 crystals, none a known magnet or with a U, 83 quadrupole couplings lay typically 10% from the measured ones, but small ones can be far off, and in four salts with nearly degenerate d orbitals Fe's Mössbauer splittings were mostly 1.6 to 3 times too large."}, "notes": ["The gradients are for atoms at rest. Vzz is the tensor's principal value of largest size. A coupling is the size of eQVzz/h, for the isotope's tabulated quadrupole moment Q (Stone, IAEA, INDC(NDS)-0833, 2021). A site's number counts its element's sites in the structure's order.", "Spin–orbit coupling is left out, which can move the gradients at and beside Te. In our tests it moved some heavy elements' by next to nothing, and Bi's in Bi₂Se₃ by over half.", "We haven't compared a gradient at Ra1 and Ra2 with measurement, so the known error doesn't cover it.", "The gradients are those of the magnetic state, whose order, uneven filling of the orbitals or slight distortion can give a site a gradient or an asymmetry that the structure's symmetry forbids. Where it makes a site's atoms differ, the largest is given. An NQR line leaves out the hyperfine field of that order, which would split it.", "The remaining notes are on the crystal's structure and ground state.", "Nearly all the compounds of Ra from which the hull is built are copies of like elements' compounds, so a missing competing phase is likelier than usual.", "In our tests on ten oxides and oxychlorides of divalent Cu, the gap in r²SCAN with a U missed measured ones by 0.4 eV on average, and was from 1.0 too narrow to 0.4 too wide.", "r²SCAN+U can choose the wrong magnetic order, or give one to a crystal that really has none."], "caution": "Some of these results are doubtful; see the notes after them.", "values": {"sites": {"Ra1": {"Vzz_1e21_V_per_m2": -15.9, "asymmetry": 0.89}, "Ra2": {"Vzz_1e21_V_per_m2": 15.2, "asymmetry": 0.03}, "Cu": {"Vzz_1e21_V_per_m2": -18.4, "asymmetry": 0.02, "Vzz_axis": "at 84° to its shortest bond (to O)", "isotope": "63Cu", "quadrupole_coupling_size_MHz": 97.7, "highest_NQR_line_MHz": 48.8}, "Te1": {"Vzz_1e21_V_per_m2": -10.5, "asymmetry": 0.22}, "Te2": {"Vzz_1e21_V_per_m2": -6.23, "asymmetry": 0.52}, "O1": {"Vzz_1e21_V_per_m2": 13.0, "asymmetry": 0.05, "isotope": "17O", "quadrupole_coupling_size_MHz": 8.05, "highest_NQR_line_MHz": 2.41}, "O2": {"Vzz_1e21_V_per_m2": 11.2, "asymmetry": 0.02, "isotope": "17O", "quadrupole_coupling_size_MHz": 6.96, "highest_NQR_line_MHz": 2.09}, "O3": {"Vzz_1e21_V_per_m2": 13.9, "asymmetry": 0.06, "isotope": "17O", "quadrupole_coupling_size_MHz": 8.59, "highest_NQR_line_MHz": 2.57}, "O4": {"Vzz_1e21_V_per_m2": -8.8, "asymmetry": 0.9, "isotope": "17O", "quadrupole_coupling_size_MHz": 5.45, "highest_NQR_line_MHz": 1.47}}}, "structure": {"cell": {"a": 10.477, "b": 5.824, "c": 10.251, "beta": 107.71}, "sites": [["Ra", "4i", 0.1301, 0, 0.3738], ["Ra", "4i", 0.282, 0, 0.8549], ["Cu", "4i", 0.4126, 0, 0.2177], ["Te", "2a", 0, 0, 0], ["Te", "2d", 0, 0.5, 0.5], ["O", "4i", 0.1837, 0, 0.1123], ["O", "4i", 0.3668, 0, 0.594], ["O", "8j", 0.0411, 0.2387, 0.8848], ["O", "8j", 0.101, 0.2768, 0.633]], "relaxed_in": "r²SCAN+U (U = 3 eV on Cu)", "starting_structure": "a guess, made by putting other elements into another crystal's structure, with its cell estimated from like compounds, by learned potentials and a fit to DFT's volumes"}, "ground_state": {"method": "r²SCAN+U", "program": "dft", "energy_above_hull_meV_per_atom": 0, "magnetic_order": "antiferromagnetic"}, "notes_on_the_results": {"notes": ["By Löwdin's projections, Cu's d orbitals hold 9.29 electrons, and dxy + dx²−y² − (dxz + dyz)/2 − dz² is −0.64, with z along the axis of Vzz. These counts move charge from anions to cations, so they compare only between sites with like neighbours, and to about 0.03 electron. A positive imbalance makes Vzz more positive, but uneven p orbitals, which aren't counted, often outweigh it.", "Where the asymmetry is near 1, Vzz's sign and axis say little.", "The remaining notes are on the crystal's structure and ground state.", "The crystal's relaxation began in space group P-1 with 20 atoms in the primitive cell, and ended within 0.03 Å of the higher symmetry of space group C2/m.", "The electrons with a U may settle in several states, and this is the lowest that a search found in this cell."]}, "run_times": {"this_property": ["r²SCAN+U single point with electric field gradients (40 atoms, 84 k-points, spin-polarised): 2.4 min on 16 vCPUs (Intel Xeon).", "r²SCAN+U single point (40 atoms, 84 k-points, spin-polarised): 3.4 min on 16 vCPUs (Intel Xeon).", "Together these used 93 vCPU-minutes."]}}